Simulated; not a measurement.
{"series": "BCl3* → BCl2* + Cl*, on the clean faces of conductors", "what_changes": "the face", "about": "These values are gathered from the members' own records, and the series may have further members that aren't given here. A pair of members is compared in the methods that have both. The methods disagree on it if two put it in opposite orders, each by more than any stated margin, and it's otherwise too close to tell if one is within that margin. Signs are counted likewise. A percentage is null where the mean size is within the margin. Agreement between methods doesn't show that they're right.", "quantities": [{"quantity": "the reaction's energy, in eV", "methods_and_checks": ["Plane-wave PAW DFT. rev-vdW-DF2 made the structures and vibrations, from starts that learned potentials proposed, and r²SCAN+rVV10, optB88-vdW and RPBE are single points on those structures. optB88-vdW is close kin to rev-vdW-DF2, so their agreement shows little, and RPBE has no dispersion, so it binds large fragments too weakly. A star marks what is adsorbed. Each fragment is alone in its cell on a clean face, where a film that grows is crowded and rough. Energies are electronic, with no zero-point energy unless they say so. Against 9 binding energies of H, O and small molecules on Ru, Rh and Ir, derived from measurements, the mean absolute error was 0.33 eV (29% of the mean size) in rev-vdW-DF2, 0.49 (43%) in r²SCAN+rVV10, 0.33 (29%) in optB88-vdW and 0.29 (25%) in RPBE. In rev-vdW-DF2, all of them were too strong. RPBE's error is mostly that of NH₃ and two alkanes, which it binds too weakly or not at all. In rev-vdW-DF2, 7 differences between them of over 0.2 eV (0.61 on average) were 25% off, and 100% had the right sign. So rev-vdW-DF2 missed our pass mark (0.2 eV and 25%, with differences under 50% off and 85% right in sign). Trends between faces are barely tested. No measured case had a halogen, a precursor or a large ligand, or was on Mo or a compound."], "members": [{"member": "Co(0001)", "rev-vdW-DF2": -0.55, "r²SCAN+rVV10": -0.62, "optB88-vdW": -0.55, "RPBE": -0.53}, {"member": "Cu(111)", "rev-vdW-DF2": -0.26, "r²SCAN+rVV10": -0.36, "optB88-vdW": -0.28, "RPBE": -0.29}, {"member": "Ir(111)", "rev-vdW-DF2": -0.53, "r²SCAN+rVV10": -0.63, "optB88-vdW": -0.45, "RPBE": -0.44}, {"member": "Mo(110)", "rev-vdW-DF2": -0.98, "r²SCAN+rVV10": -1.07, "optB88-vdW": -0.96, "RPBE": -0.86}, {"member": "Mo(111)", "rev-vdW-DF2": -0.47, "r²SCAN+rVV10": -0.54, "optB88-vdW": -0.46, "RPBE": -0.47}, {"member": "Ni(111)", "rev-vdW-DF2": -0.71, "r²SCAN+rVV10": -0.77, "optB88-vdW": -0.73, "RPBE": -0.69}, {"member": "Rh(100)", "rev-vdW-DF2": -1.01, "r²SCAN+rVV10": -1.15, "optB88-vdW": -1.0, "RPBE": -0.97}, {"member": "Rh(111)", "rev-vdW-DF2": -0.78, "r²SCAN+rVV10": -0.89, "optB88-vdW": -0.69, "RPBE": -0.73}, {"member": "Rh(211)", "rev-vdW-DF2": -0.94, "r²SCAN+rVV10": -1.05, "optB88-vdW": -0.92, "RPBE": -0.68}, {"member": "Ru(0001)", "rev-vdW-DF2": -0.96, "r²SCAN+rVV10": -1.03, "optB88-vdW": -0.93, "RPBE": -0.89}, {"member": "W(110)", "rev-vdW-DF2": -0.91, "r²SCAN+rVV10": -1.05, "optB88-vdW": -0.86, "RPBE": -0.81}], "agreement": {"margin": 0.05, "all methods but RPBE": {"on_each_member's_sign": {"agree": 11, "disagree": 0}, "on_each_pair's_order": {"agree": 44, "disagree": 0, "too_close_to_tell": 11}}, "all methods": {"on_each_member's_sign": {"agree": 11, "disagree": 0}, "on_each_pair's_order": {"agree": 42, "disagree": 1, "too_close_to_tell": 12}}, "r²SCAN+rVV10 against rev-vdW-DF2": {"on_each_member's_sign": {"agree": 11, "disagree": 0}, "on_each_pair's_order": {"agree": 46, "disagree": 0, "too_close_to_tell": 9}, "mean_difference": -0.0964, "mean_absolute_difference_as_percent_of_the_mean_size": 13.1, "mean_absolute_difference_in_changes_between_members_as_percent_of_their_mean_size": 11.0}, "optB88-vdW against rev-vdW-DF2": {"on_each_member's_sign": {"agree": 11, "disagree": 0}, "on_each_pair's_order": {"agree": 45, "disagree": 0, "too_close_to_tell": 10}, "mean_difference": 0.0245, "mean_absolute_difference_as_percent_of_the_mean_size": 4.3, "mean_absolute_difference_in_changes_between_members_as_percent_of_their_mean_size": 14.3}, "RPBE against rev-vdW-DF2": {"on_each_member's_sign": {"agree": 11, "disagree": 0}, "on_each_pair's_order": {"agree": 42, "disagree": 0, "too_close_to_tell": 13}, "mean_difference": 0.0673, "mean_absolute_difference_as_percent_of_the_mean_size": 9.9, "mean_absolute_difference_in_changes_between_members_as_percent_of_their_mean_size": 29.0}}}, {"quantity": "the barrier, as the rise from the reactants to the highest of them, the top and the products, in eV", "methods_and_checks": ["Plane-wave PAW DFT. rev-vdW-DF2 made the structures and vibrations, from starts that learned potentials proposed, and r²SCAN+rVV10, optB88-vdW and RPBE are single points on those structures. optB88-vdW is close kin to rev-vdW-DF2, so their agreement shows little, and RPBE has no dispersion, so it binds large fragments too weakly. A star marks what is adsorbed. Each fragment is alone in its cell on a clean face, where a film that grows is crowded and rough. Energies are electronic, with no zero-point energy unless they say so. Against 15 barriers of small molecules on Ru, Rh, Ir and NiAl, derived from measurements (three are those of functionals that match molecular beams, one of them RPBE), the mean absolute error was 0.41 eV (46% of the mean size) in rev-vdW-DF2, 0.50 (55%) in r²SCAN+rVV10, 0.35 (39%) in optB88-vdW and 0.16 (18%) in RPBE. On average rev-vdW-DF2 put the 7 from the gas 0.56 eV (77%) too low, the 5 splittings on the surface 0.29 eV (31%) too low and the 3 recombinations 0.28 eV (22%) too high. In rev-vdW-DF2, 29 differences between them of over 0.2 eV (0.87 on average) were 58% off, and 86% had the right sign. So rev-vdW-DF2 missed our pass mark (0.2 eV and 25%, with differences under 50% off and 85% right in sign). RPBE met it. Trends between faces are barely tested. No measured case had a halogen, a precursor or a large ligand, or was on Mo or a silicide."], "members": [{"member": "Co(0001)", "rev-vdW-DF2": 0.05, "r²SCAN+rVV10": 0.03, "optB88-vdW": 0.05, "RPBE": 0.08}, {"member": "Cu(111)", "rev-vdW-DF2": 0.19, "r²SCAN+rVV10": 0.18, "optB88-vdW": 0.18, "RPBE": 0.23}, {"member": "Ir(111)", "rev-vdW-DF2": 0.1, "r²SCAN+rVV10": 0.09, "optB88-vdW": 0.09, "RPBE": 0.1}, {"member": "Mo(110)", "rev-vdW-DF2": 0.08, "r²SCAN+rVV10": 0.08, "optB88-vdW": 0.07, "RPBE": 0.1}, {"member": "Mo(111)", "rev-vdW-DF2": 0.05, "r²SCAN+rVV10": 0.06, "optB88-vdW": 0.04, "RPBE": 0.03}, {"member": "Mo(321)", "rev-vdW-DF2": 0.03, "r²SCAN+rVV10": 0.02, "optB88-vdW": 0.03, "RPBE": 0.04}, {"member": "Ni(111)", "rev-vdW-DF2": 0.07, "r²SCAN+rVV10": 0.05, "optB88-vdW": 0.07, "RPBE": 0.09}, {"member": "Rh(100)", "rev-vdW-DF2": 0.05, "r²SCAN+rVV10": 0.08, "optB88-vdW": 0.0, "RPBE": 0.0}, {"member": "Rh(111)", "rev-vdW-DF2": 0.06, "r²SCAN+rVV10": 0.06, "optB88-vdW": 0.08, "RPBE": 0.02}, {"member": "Rh(211)", "rev-vdW-DF2": 0.06, "r²SCAN+rVV10": 0.05, "optB88-vdW": 0.06, "RPBE": 0.07}, {"member": "Ru(0001)", "rev-vdW-DF2": 0.03, "r²SCAN+rVV10": 0.02, "optB88-vdW": 0.03, "RPBE": 0.04}, {"member": "W(110)", "rev-vdW-DF2": 0.11, "r²SCAN+rVV10": 0.12, "optB88-vdW": 0.11, "RPBE": 0.13}], "agreement": {"margin": 0.05, "all methods but RPBE": {"on_each_member's_sign": {"agree": 5, "disagree": 0, "too_close_to_tell": 7}, "on_each_pair's_order": {"agree": 17, "disagree": 0, "too_close_to_tell": 49}}, "all methods": {"on_each_member's_sign": {"agree": 4, "disagree": 0, "too_close_to_tell": 8}, "on_each_pair's_order": {"agree": 16, "disagree": 0, "too_close_to_tell": 50}}, "r²SCAN+rVV10 against rev-vdW-DF2": {"on_each_member's_sign": {"agree": 5, "disagree": 0, "too_close_to_tell": 7}, "on_each_pair's_order": {"agree": 17, "disagree": 0, "too_close_to_tell": 49}, "mean_difference": -0.00333, "mean_absolute_difference_as_percent_of_the_mean_size": 15.9, "mean_absolute_difference_in_changes_between_members_as_percent_of_their_mean_size": null}, "optB88-vdW against rev-vdW-DF2": {"on_each_member's_sign": {"agree": 7, "disagree": 0, "too_close_to_tell": 5}, "on_each_pair's_order": {"agree": 18, "disagree": 0, "too_close_to_tell": 48}, "mean_difference": -0.00583, "mean_absolute_difference_as_percent_of_the_mean_size": 12.5, "mean_absolute_difference_in_changes_between_members_as_percent_of_their_mean_size": null}, "RPBE against rev-vdW-DF2": {"on_each_member's_sign": {"agree": 6, "disagree": 0, "too_close_to_tell": 6}, "on_each_pair's_order": {"agree": 17, "disagree": 0, "too_close_to_tell": 49}, "mean_difference": 0.00417, "mean_absolute_difference_as_percent_of_the_mean_size": 30.7, "mean_absolute_difference_in_changes_between_members_as_percent_of_their_mean_size": null}}}]}